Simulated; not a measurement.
{"series": "Crystals of Cu3 with 3 ligands bound by 2 N to 2 metal atoms", "what_changes": "the ligands, or the crystal's form", "about": "These values are gathered from the members' own records, and the series may have further members that aren't given here. A pair of members is compared in the methods that have both. The methods disagree on it if two put it in opposite orders, each by more than any stated margin, and it's otherwise too close to tell if one is within that margin. Signs are counted likewise. A percentage is null where the mean size is within the margin. Agreement between methods doesn't show that they're right.", "quantities": [{"quantity": "the static energy of sublimation, in kJ/mol", "methods_and_checks": ["Plane-wave PAW DFT in VASP 6.6.1, at 520 eV, without spin–orbit coupling. rev-vdW-DF2 relaxed the crystal, with its cell and in its starting symmetry unless a mode at Γ proved clearly unstable, and the free molecule. r²SCAN-D4, r²SCAN+rVV10 and, in all but the dearest crystals, PBE0-D4 are single points on those structures. The compound is taken to stay this crystal and to evaporate whole: melting, other crystal forms, the loss of a ligand and decomposition weren't calculated, so a value doesn't show that it can be sublimed. In a check against measurements, rev-vdW-DF2 met our marks for enthalpies and temperatures, but missed our mark for changes between like compounds. They're mostly halides, carbonyls, cyclopentadienyls and β-diketonates, with no amide or alkoxide. Some vibrations, single points and gases' shapes were redone after its first scores. On 69 measured crystals the enthalpy's mean error was 13% in rev-vdW-DF2, 13% in r²SCAN-D4, 19% in r²SCAN+rVV10 and 11% in PBE0-D4, with biases of +8%, +3%, +17% and +3%. Part of that is the measurements', as two of one compound differ by 13% on average, in the 39 that have several. In rev-vdW-DF2 the change between 92 like pairs was off by 14 kJ/mol (81% of its mean size), with the right sign in 40 of the 53 changes of 10 kJ/mol or more. On 29, the kelvins at which a measured pressure is reached were off by 8%, 12%, 8% and 12%, in that order of methods, and the pressures by a mean 1.0, 1.6, 1.0 and 1.7 powers of ten. For the 16 metal-organics, hypothetical packings included, log10 of the calculated pressure over the measured one averaged +1.2, +1.9, +0.1 and +2.4, and 9 M(acac)3's entropies of sublimation were 12 to 20% too high, which r²SCAN+rVV10's high enthalpies offset. Hypothetical packings were off by 24% in 25 enthalpies and 15% in 6 temperatures, in rev-vdW-DF2. The worst temperature, ZrBr4's, was off by -44%."], "members": [{"member": "Cu3(C5H7N2)3 (C5H7N2 is Cc1cc(C)[n-]n1) in P-1, COD 7101255", "rev-vdW-DF2": 181.4, "r²SCAN-D4": 192.5, "r²SCAN+rVV10": 207.6, "PBE0-D4": 184.9}, {"member": "Cu3(C4H2F3N2)3 (C4H2F3N2 is FC(F)(F)c1cc[n-]n1) in P2_1/c, COD 4111691", "rev-vdW-DF2": 157.8, "r²SCAN-D4": 177.9, "r²SCAN+rVV10": 198.3, "PBE0-D4": 163.7}, {"member": "Cu3(C5H4F3N2)3 (C5H4F3N2 is Cc1cc(C(F)(F)F)n[n-]1) in Cc, COD 4111692", "rev-vdW-DF2": 172.2, "r²SCAN-D4": 182.1, "r²SCAN+rVV10": 205.1, "PBE0-D4": 169.9}, {"member": "Cu3(C9H15N2)3 (C9H15N2 is CC(C)c1cc(C(C)C)[n-]n1) in P2_1/c, COD 4111690", "rev-vdW-DF2": 201.8, "r²SCAN-D4": 200.8, "r²SCAN+rVV10": 224.6, "PBE0-D4": 188.2}, {"member": "Cu3(C5HF6N2)3 (C5HF6N2 is FC(F)(F)c1cc(C(F)(F)F)[n-]n1) in P-1, COD 4111694", "note": "Free Cu3(C5HF6N2)3 has 2 modes under 15 cm⁻¹ in size. Unless it's only a group's turning, such a mode swings too far in the harmonic model, and each may overstate the pressure two to four times.", "rev-vdW-DF2": 153.6, "r²SCAN-D4": 166.7, "r²SCAN+rVV10": 195.8, "PBE0-D4": 147.6}, {"member": "Cu3(C5ClF6N2)3 (C5ClF6N2 is FC(F)(F)c1n[n-]c(C(F)(F)F)c1Cl) in P-1, COD 4336870", "rev-vdW-DF2": 170.9, "r²SCAN-D4": 177.6, "r²SCAN+rVV10": 208.7, "PBE0-D4": 163.1}, {"member": "Cu3(C5BrF6N2)3 (C5BrF6N2 is FC(F)(F)c1n[n-]c(C(F)(F)F)c1Br) in P2_1/c, COD 4336871", "rev-vdW-DF2": 179.9, "r²SCAN-D4": 185.4, "r²SCAN+rVV10": 218.5}], "agreement": {"margin": 2.0, "all methods": {"on_each_member's_sign": {"agree": 7, "disagree": 0}, "on_each_pair's_order": {"agree": 17, "disagree": 2, "too_close_to_tell": 2}}, "r²SCAN-D4 against rev-vdW-DF2": {"on_each_member's_sign": {"agree": 7, "disagree": 0}, "on_each_pair's_order": {"agree": 18, "disagree": 0, "too_close_to_tell": 3}, "mean_difference": 9.34, "mean_absolute_difference_as_percent_of_the_mean_size": 5.5, "mean_absolute_difference_in_changes_between_members_as_percent_of_their_mean_size": 41.3}, "r²SCAN+rVV10 against rev-vdW-DF2": {"on_each_member's_sign": {"agree": 7, "disagree": 0}, "on_each_pair's_order": {"agree": 18, "disagree": 0, "too_close_to_tell": 3}, "mean_difference": 34.4, "mean_absolute_difference_as_percent_of_the_mean_size": 19.8, "mean_absolute_difference_in_changes_between_members_as_percent_of_their_mean_size": 46.1}, "PBE0-D4 against rev-vdW-DF2": {"on_each_member's_sign": {"agree": 6, "disagree": 0}, "on_each_pair's_order": {"agree": 13, "disagree": 0, "too_close_to_tell": 2}, "mean_difference": -3.38, "mean_absolute_difference_as_percent_of_the_mean_size": 3.8, "mean_absolute_difference_in_changes_between_members_as_percent_of_their_mean_size": 43.1}}}]}